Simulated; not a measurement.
{"property": "core-level binding energies and their shifts (XPS)", "surface": "bare W(110)", "species": "AlMe3 (trimethylaluminium), after a reaction on the surface. It is split into CH3Al (bonded to the surface's W) and 2 × CH3 (bonded to the surface's W). Within the adsorbate 2 Al–C bonds opened.", "structure_from": "r²SCAN+rVV10 in our DFT code relaxed it, after a search with a learned potential. That search was for the whole adsorbate and met this product on the way, so other products may lie lower, and the barrier to it wasn't calculated. In that functional it lies at -3.79 eV from the clean slab and the free adsorbate.", "series": ["Core levels of the products of the adsorption of the methylaluminium chlorides on bare W(110), changing the number of Cl", "Core levels of the products of the adsorption of compounds of Al on bare W(110), changing the ligands", "Core levels of the products of the adsorption of the compounds MMe3 on bare W(110), changing the central atom M", "Core levels of the products of the adsorption of AlMe3 on the close-packed faces of bare metals, changing the metal", "Core levels of the products of the adsorption of AlMe3 on the metals, nitrides and oxides that meet in selective deposition, changing the surface"], "slab": "The slab was cut from the bulk crystal, with 4 atomic layers. The lowest 2 are held at the bulk's places. Here its cell has 64 W, Al, 3 C and 9 H in all, on 1.13 nm², which makes 0.88 of the added species per nm².", "definition": "A binding energy is the energy that takes one electron out of that atom's core shell, with the other electrons relaxed and the nuclei held, as in the main line of an X-ray photoelectron spectrum (XPS). It counts from the Fermi level. For a shift from a gas, the clean face's work function is added. A shift is this line less the other, so that a positive one is a higher binding energy. Its initial-state part is the change in the depth of the shell's Kohn–Sham level without a hole, and its final-state part is the rest, which is negative where the hole is better screened. Satellites, multiplets and vibrations are left out.", "method": "Plane-wave PAW DFT in VASP 6.6.1, in r²SCAN, RPBE and PBEsol, all on that one structure, with a cutoff of 450 eV, real-space projectors, Gaussian smearing of 0.15 eV, a Γ-centred 3×3 mesh, and the Coulomb kernel cut off across the vacuum. The PAW files are W_sv_GW, Al_GW, C and H. Each energy is the difference of two self-consistent total energies, with and without the hole (ΔSCF). The hole is spherical and has no spin, and the rest of the core is frozen. The runs have no spin. The electron goes to the Fermi level. Our own classical correction, for a charge and its mirror image with the calculated dipole, takes out the repulsion of the hole's periodic images. Charges are Bader's, from critic2, and count the hole's own. They're only a rough guide to a shift, since a hole makes its atom's basin swell, and the border between two atoms of one element moves easily. So a species' gain of Bader electrons overstates what the hole draws from the slab, most of all where its atom is bonded to the surface. A bond here is a distance within about 0.4 Å of the sum of two covalent radii. For H that is 0.3 Å, so a line's fragment may be named without an H that bridges to the surface.", "scale": "The calculation gives only differences, so each functional is made to match one measured line of each element, which no shift depends on: Al 2p3/2 at 72.7 eV from the Fermi level in aluminium (as given by Preobrajenski et al., 2021); C 1s at 290.84 eV in CH4 gas (as given by Wang and Chong, 2025); W 4f7/2 at 31.4 eV from the Fermi level in tungsten (as given by the X-Ray Data Booklet).", "known_errors": "Our lab check was on faces of metals, clean and with atoms or small molecules. r²SCAN missed 19 measured shifts of the substrate's own top atoms by 0.07 eV on average, or 20% of their mean size (RPBE by 0.06 eV and PBEsol by 0.06 eV), and by 0.1 at most, and had the right sign in 15 of the 15 of 0.2 eV or more. It missed 34 binding energies by 0.20 eV on average, or 0.05% (RPBE by 0.26 eV and PBEsol by 0.27 eV), and by 0.7 at most. In a change of those from one species or surface to another it missed by 0.29 eV, or 23% of the changes' mean size. That met our own marks. It had no case like this one, with such a species on this sort of substrate, so these values' errors may be larger. The scale of Al is set in a metallic crystal, and carries over to other materials less well. On such scales r²SCAN's binding energies of gases were off from measurements by -0.1 to +0.1 eV for Sn, -1.2 to -0.3 eV for Ti, -1.1 to -0.3 eV for Cr, +0.3 to +0.4 eV for Fe and +0.2 to +0.9 eV for Co (at most 0.3%), and no other element was tested. A distance between such a line and another element's has that error too, and shifts between like compounds should be surer. On the molecules by which we chose the PAW files, r²SCAN's shifts differed on average from those of all-electron PySCF, whose whole core relaxes, by 0.15 eV for Al (6%; 6 molecules; 0.09 eV in the final-state part alone), 0.05 eV for C (1%; 10 molecules; 0.03 eV in the final-state part alone) and 0.07 eV for W (1%; 4 molecules; 0.03 eV in the final-state part alone). In tests on Al, Cu or Ru, a line moved by 0.02 eV on average and 0.07 at most with the holes twice as far apart, at the same coverage (6 holes, in PBEsol); by 0.01 eV on average and 0.02 at most with a finer k-mesh (6 holes, in PBEsol); by 0.04 eV on average and 0.14 at most with a cutoff of 600 eV and exact projectors (6 holes, in r²SCAN). At the top of a tall species the holes' distance moved one by 0.11 eV. No thicker slab of a metal was tested. No shift of a surface species from a free molecule was checked against measurements, and such a one also has the error of the face's vacuum level. The lines are for this coverage, and include the field of the species in the other cells. In three PBEsol tests outside metals, a quarter of the coverage moved a line by 0.14 to 0.37 eV, or 14 to 27% of the species' change to the vacuum level. A line also depends on its structure: bonds 0.02 Å shorter moved one molecule's Hf 4f by 0.22 eV.", "substrate": {"about": "Its own lines are of a hole in a supercell of 64 atoms of the bulk crystal, at the slab's calculated lattice. The scales' crystals have lattices of their own, so even a pure metal's line can differ a little from the one that sets its scale.", "binding_energy_eV": {"W 4f7/2": {"r²SCAN": 31.39, "RPBE": 31.39, "PBEsol": 31.39}}, "clean_face's_work_function_eV": {"r²SCAN": 4.92, "RPBE": 4.68, "PBEsol": 4.92}, "work_function_with_the_species_in_r²SCAN_eV": 4.28}, "lines": [{"line": "Al 2p3/2", "atom": "Al1", "which_is": "Al in CH3Al, bonded to C, and to 4 W of the surface", "atoms_like_it_with_itself": 1, "bond_lengths_ang": {"C": [1.96], "surface W": [2.61, 2.65, 2.87, 3.05]}, "height_over_the_clean_face's_outermost_heavy_atom_ang": 2.1, "binding_energy_eV": {"r²SCAN": 71.83, "RPBE": 71.94, "PBEsol": 71.99}, "shifts": [{"from": "free AlMe3's Al bonded to 3 C", "eV": {"r²SCAN": -2.59, "RPBE": -2.66, "PBEsol": -2.41}, "initial-state_part_in_r²SCAN_eV": 1.07, "final-state_part_in_r²SCAN_eV": -3.66}], "in_r²SCAN": {"bader_charge_without_and_with_the_hole_e": [1.5, 0.25], "species'_gain_of_bader_electrons_with_the_hole": 2.08, "correction_for_the_hole's_images_already_included_eV": 0.0}}, {"line": "C 1s", "atom": "C2", "which_is": "C in CH3, bonded to 3 H, and to 3 W of the surface", "atoms_like_it_with_itself": 2, "bond_lengths_ang": {"H": [1.11, 1.12, 1.13], "surface W": [2.24, 2.43, 2.47]}, "height_over_the_clean_face's_outermost_heavy_atom_ang": 1.7, "binding_energy_eV": {"r²SCAN": 284.35, "RPBE": 284.42, "PBEsol": 284.47}, "shifts": [{"from": "free AlMe3's C bonded to 3 H and Al", "eV": {"r²SCAN": -0.18, "RPBE": -0.34, "PBEsol": -0.16}, "initial-state_part_in_r²SCAN_eV": 3.07, "final-state_part_in_r²SCAN_eV": -3.25}], "in_r²SCAN": {"bader_charge_without_and_with_the_hole_e": [-0.61, -1.32], "species'_gain_of_bader_electrons_with_the_hole": 0.66, "range_of_the_like_atoms'_initial-state_shifts_from_this_one_eV": [0.0, 0.09], "correction_for_the_hole's_images_already_included_eV": 0.0}}, {"line": "C 1s", "atom": "C3", "which_is": "C in CH3Al, bonded to 3 H and Al", "atoms_like_it_with_itself": 1, "bond_lengths_ang": {"H": [1.09, 1.09, 1.09], "Al": [1.96]}, "height_over_the_clean_face's_outermost_heavy_atom_ang": 4.0, "binding_energy_eV": {"r²SCAN": 283.42, "RPBE": 283.53, "PBEsol": 283.57}, "shifts": [{"from": "free AlMe3's C bonded to 3 H and Al", "eV": {"r²SCAN": -1.12, "RPBE": -1.23, "PBEsol": -1.06}, "initial-state_part_in_r²SCAN_eV": 1.0, "final-state_part_in_r²SCAN_eV": -2.12}], "in_r²SCAN": {"bader_charge_without_and_with_the_hole_e": [-0.71, -1.37], "species'_gain_of_bader_electrons_with_the_hole": 0.92, "correction_for_the_hole's_images_already_included_eV": -0.16}}, {"line": "W 4f7/2", "atom": "W4", "which_is": "surface W bonded to H and 10 W, and to C and Al of the species", "atoms_like_it_with_itself": 1, "bond_lengths_ang": {"H": [2.21], "W": "2.71 to 3.21", "species C": [2.47], "species Al": [3.05]}, "height_over_the_clean_face's_outermost_heavy_atom_ang": 0.1, "binding_energy_eV": {"r²SCAN": 31.34, "RPBE": 31.34, "PBEsol": 31.34}, "shifts": [{"from": "the substrate's own line", "eV": {"r²SCAN": -0.06, "RPBE": -0.06, "PBEsol": -0.05}, "initial-state_part_in_r²SCAN_eV": 0.12, "final-state_part_in_r²SCAN_eV": -0.18}], "in_r²SCAN": {"bader_charge_without_and_with_the_hole_e": [0.13, -0.47], "correction_for_the_hole's_images_already_included_eV": 0.0}}, {"line": "W 4f7/2", "atom": "W5", "which_is": "surface W bonded to H and 10 W, and to C of the species", "atoms_like_it_with_itself": 3, "bond_lengths_ang": {"H": [2.21], "W": "2.70 to 3.14", "species C": [2.43]}, "height_over_the_clean_face's_outermost_heavy_atom_ang": 0.0, "binding_energy_eV": {"r²SCAN": 31.23, "RPBE": 31.23, "PBEsol": 31.24}, "shifts": [{"from": "the substrate's own line", "eV": {"r²SCAN": -0.16, "RPBE": -0.16, "PBEsol": -0.15}, "initial-state_part_in_r²SCAN_eV": 0.02, "final-state_part_in_r²SCAN_eV": -0.18}], "in_r²SCAN": {"bader_charge_without_and_with_the_hole_e": [0.12, -0.46], "correction_for_the_hole's_images_already_included_eV": 0.0}}, {"line": "W 4f7/2", "atom": "W6", "which_is": "surface W bonded to 10 W, and to Al of the species", "atoms_like_it_with_itself": 3, "bond_lengths_ang": {"W": "2.68 to 3.25", "species Al": [2.61]}, "height_over_the_clean_face's_outermost_heavy_atom_ang": 0.0, "binding_energy_eV": {"r²SCAN": 30.95, "RPBE": 30.97, "PBEsol": 30.98}, "shifts": [{"from": "the substrate's own line", "eV": {"r²SCAN": -0.44, "RPBE": -0.42, "PBEsol": -0.41}, "initial-state_part_in_r²SCAN_eV": -0.33, "final-state_part_in_r²SCAN_eV": -0.11}], "in_r²SCAN": {"bader_charge_without_and_with_the_hole_e": [-0.43, -1.06], "range_of_the_like_atoms'_initial-state_shifts_from_this_one_eV": [-0.02, 0.24], "correction_for_the_hole's_images_already_included_eV": 0.0}}, {"line": "W 4f7/2", "atom": "W7", "which_is": "surface W bonded to 10 W, and to C of the species", "atoms_like_it_with_itself": 2, "bond_lengths_ang": {"W": "2.69 to 3.18", "species C": [2.27]}, "height_over_the_clean_face's_outermost_heavy_atom_ang": 0.0, "binding_energy_eV": {"r²SCAN": 31.21, "RPBE": 31.21, "PBEsol": 31.22}, "shifts": [{"from": "the substrate's own line", "eV": {"r²SCAN": -0.18, "RPBE": -0.18, "PBEsol": -0.17}, "initial-state_part_in_r²SCAN_eV": -0.08, "final-state_part_in_r²SCAN_eV": -0.1}], "in_r²SCAN": {"bader_charge_without_and_with_the_hole_e": [0.21, -0.38], "correction_for_the_hole's_images_already_included_eV": 0.0}}], "agreement_of_the_functionals": {"shifts_whose_sign_they_agree_on": 6, "shifts_whose_sign_they_disagree_on": 0, "other_shifts_within_0.1_eV_of_zero_in_one_or_more": 1, "their_mean_span": "0.09 eV, or 14% of the shifts' mean size"}, "clean_face's_top_atoms'_binding_energies_in_r²SCAN_eV": ["W bonded to 10 W, 0.0 Å deep: 31.16", "W bonded to 14 W, 2.2 Å deep: 31.40"], "structure": {"about": "In Å, with z along the outward normal. The atoms with lines are numbered, and the rest of the species and the slab's nearest atoms follow.", "cell_ang": [[10.951, 0.0, 0.0], [-3.65, 10.325, 0.0], [0.0, 0.0, 22.0]], "atoms": ["Al1 0.00 0.00 0.00", "C2 -3.60 0.54 -0.30", "C3 -0.20 -0.05 1.95", "W4 -1.94 1.33 -1.96", "W5 -1.08 6.54 -2.01", "W6 0.78 1.41 -2.06", "W7 -0.13 3.94 -2.03", "H -3.63 -0.50 0.12", "H -4.40 1.10 0.22", "H -2.64 0.96 0.11", "C -1.36 4.81 -0.33", "H -0.58 4.25 0.22", "H -2.33 4.42 0.08", "H -1.31 5.85 0.07", "H 0.48 -0.78 2.38", "H 0.03 0.92 2.39", "H -1.21 -0.33 2.24", "W -2.88 3.98 -2.02", "W -3.79 -1.19 -2.00", "W -4.73 1.40 -2.04", "W -1.06 -1.27 -2.07", "W 1.68 2.67 -4.24", "W -1.06 2.67 -4.21", "W 0.76 5.25 -4.21", "W -1.97 5.24 -4.21", "W -0.15 0.09 -4.22", "W -0.15 7.84 -4.21", "W 1.66 -1.22 -2.00", "W 2.59 3.95 -2.08", "W 3.51 1.36 -2.06", "W -2.89 0.08 -4.20", "W -3.83 6.56 -2.06", "W 1.70 6.54 -2.06", "W -2.88 7.82 -4.22", "W 2.60 0.09 -4.22", "W 0.74 9.11 -2.06", "W -3.79 2.65 -4.21"]}, "run_times": ["the ground state of a slab in VASP, in PBEsol and then RPBE and then r²SCAN (77 atoms): 4,362 s on 16 vCPUs (AMD EPYC).", "a core hole of a slab in VASP, in PBEsol and then RPBE and then r²SCAN, 7 runs (77 atoms): 3,562 to 8,323 s each on 16 vCPUs (AMD EPYC, Intel Xeon)."]}